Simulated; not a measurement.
{"formula": "Ti2Pt2InSb", "space_group": "I-42d", "property": "large polarons", "method": {"name": "r²SCAN, by Fröhlich's model and Feynman's solution of it, from the band masses, the Born charges and the vibrations at Γ", "program": "dft", "known_error": "In our tests on six simple semiconductors and halides, the electrons' coupling lay within 20% of the value that follows from measurements in five (listed by Devreese, arXiv:cond-mat/0004497) and was half of it in CuCl (whose measured phonon we took from memory), and holes, edges of d or f bands and compounds of Pb, Bi or Po weren't tested."}, "notes": ["Spin–orbit coupling is left out. Where an edge is made of the levels of Pt or In or Sb, other than s levels, it can change that carrier's mass severalfold, and the other values change with the mass.", "Masses are in electron masses, at the polar phonons' energy from each band edge, and α is the Fröhlich coupling. The model leaves out short-range forces, which can trap a carrier whatever its α.", "Here k is in the reciprocal vectors of the cell that is given.", "The remaining notes are on the crystal's structure and ground state.", "In an intermetallic compound, boride, carbide or silicide of a transition metal, the gap in r²SCAN can be too wide as well as too narrow.", "With spin–orbit coupling a gap in r²SCAN is usually too narrow, so it needn't be nearer the real one than the gap without."], "caution": "Some of these results are doubtful; see the notes after them.", "values": {"electron_frohlich_coupling": null, "electron_polaron_binding_meV": null, "electron_polaron_mass_m_e": null, "hole_frohlich_coupling": 0.346, "hole_polaron_binding_meV": 9.8, "hole_polaron_mass_m_e": null, "mean_longitudinal_polar_phonon_meV": 28}, "structure": {"cell": {"a": 6.185, "c": 12.414}, "sites": [["Ti", "8c", 0, 0, 0.245], ["Pt", "8d", 0.2559, 0.25, 0.125], ["In", "4a", 0, 0, 0], ["Sb", "4b", 0, 0, 0.5]], "relaxed_in": "r²SCAN", "starting_structure": "a calculated one from the Open Quantum Materials Database"}, "ground_state": {"method": "r²SCAN", "program": "dft", "energy_above_hull_meV_per_atom": 0, "magnetic_order": "none"}, "notes_on_the_results": {"notes": ["ε∞ is 19.15 and ε₀ is 24.9, and 1/ε∞ − 1/ε₀, as a mean over directions, is 0.0121. The longitudinal polar modes that screen most lie between 23 and 29 meV.", "Electrons, at Γ: the conductivity mass is 0.79, and α uses ⟨√m⟩² = 0.85. Summed over the polar modes, α is 0.25, and with a mean phonon of 28 meV the length √(ħ/2mω) is 12.6 Å. The polaron is bound by 6.9 meV, and its mass is 0.83. With the band's anisotropy, the coupling adds to the polaron's mass, to first order, as α = 0.27 would in a round band. By direction and band, the masses run from about 0.55 to 2.3 or more, so one mass stands for them only roughly. None of these numbers for the electrons counts as a value, since in r²SCAN another valley at a point near k = (0, 0, 0.96), or a flat stretch of the band, lies within 0.05 eV of their edge, and the model leaves that out.", "Holes, at Γ: the conductivity mass is 1.5, and α uses ⟨√m⟩² = 1.7, over 3 bands. Summed over the polar modes, α is 0.35, and with a mean phonon of 28 meV the length √(ħ/2mω) is 9.0 Å. The polaron is bound by 9.8 meV, and its mass is 1.6. By direction and band, the masses run from about 0.38 to 9.3 or more, so one mass stands for them only roughly. By another interpolation of the bands, summed over the whole zone with any other valleys, the conductivity mass is about 1.4 instead, so the polaron's mass counts as no value.", "Each band within 0.12 eV of an edge is calculated out to 0.4 Å⁻¹ from it, and interpolated smoothly between the calculated directions. The conductivity mass is from the carriers' mean squared speed in those bands, by Boltzmann's weights. Their kT is set to two fifths of the phonons' energy, so that a parabolic band's current would be carried at that energy.", "For the coupling and the range of masses, a band is taken as a parabola in each direction, which understates α and the polaron's mass where it flattens further out. Where it doesn't reach the phonons' energy, the parabola is fitted where it comes nearest to that, and is rough. In the coupling, a split-off band counts by its Boltzmann factor at 300 K, or is left out if it's over 0.04 eV away and flat in some direction. A polaron's mass is the conductivity mass times the factor that Feynman's whole solution gives for the ellipsoid that best fits its band.", "With so narrow a calculated gap, ε∞ and a light band's mass can be far off, and the polarons' values with them."]}, "run_times": {"this_property": ["r²SCAN DFPT Γ-point phonons, permittivity and Born charges with their ground state (12 atoms, 5×5×5 k-mesh, further k-points of its own for the field's response): 1.8 min on 16 vCPUs (Intel Xeon).", "r²SCAN single point with band energies, 3 runs (12 atoms, 5×5×5 k-mesh): from 22 s (bands at 6 k-points) to 57 s (bands at 49 k-points) on 4 vCPUs (Intel Xeon), summing to 1.7 min.", "Together these used 35 vCPU-minutes."]}}